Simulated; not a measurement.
{"title": "Selective deposition: the packing of a layer of benzotriazole on amorphous Si₃N₄ with 4.3 NH₂ and 4.3 NH per nm²", "series": [{"series": "Selective deposition: a layer of benzotriazole on each surface", "what_changes": "the surface"}, {"series": "Selective deposition: a layer of each inhibitor on amorphous Si₃N₄ with 4.3 NH₂ and 4.3 NH per nm²", "what_changes": "the inhibitor"}], "layer": "a layer of C₆H₄N₃ from benzotriazole, held by N–Si bonds, in place of some of the face's NH₂", "equation": "benzotriazole + NH₂* → C₆H₄N₃* + NH₃", "notation": "A star marks what is bound to the surface.", "method": {"slab": "The slab was cut from a glass that learned NEP potentials quenched from the melt, and that r²SCAN+rVV10 relaxed to zero stress. Its lower part is held, and the cut bonds there are capped with H. The learned PET-MAD-S 1.6 annealed both the glass and the slab's top, and r²SCAN+rVV10 then chose among several forms. For this record DFT relaxed all but the 39 held atoms of the slab's 105 (Si₃₁N₄₆H₂₈), in a periodic cell of 10.73 by 10.87 Å at 87° (1.16 nm²) that is 30 Å high.", "dft": "Plane-wave PAW DFT, with a cutoff of 510 eV (around which the plane waves fade out), the Γ point alone, Gaussian smearing of 0.01 eV and a dipole correction. Each gas is one molecule in a box, at the same cutoff. Structures were converged on r²SCAN+rVV10's own forces, nearly always to 0.04 eV/Å, and to 0.1 unless a doubt says otherwise, by our optimiser, in which a learned potential only chooses the next point. Each energy is then a single point with a search for lower electronic states, magnetic ones included. The values in HSE06-D3(BJ), optB88-vdW, rev-vdW-DF2 and ωB97M-V are such single points on r²SCAN+rVV10's structures, and not those methods' own minima or saddles.", "form": "Its form is the product of a first reaction on the clean face: condensation of its N–H with the face's N–H group.", "search": "Molecules were added one at a time, from 405 starts in all, which the potential PET-MAD (PET-MAD-S 1.6, learned from r²SCAN without spin), with D3(BJ) added, relaxed and ranked. In that search each took the lowest site that was left, and the earlier ones kept theirs, though DFT may have preferred other sites at each coverage. The best were also annealed from 450 K with a second learned potential. At each listed coverage DFT took a few steps from the best few of each search, and relaxed the lowest. A lower packing may exist."}, "known_errors": ["This method's transition states missed our check against measurements: r²SCAN+rVV10 put 18 of 19, mostly of small molecules on silicon and metals, lower against the gas than experiments do, and was off by 0.38 eV on average (76% of their mean size, or 3.7 decades in a rate at 250 °C), and rev-vdW-DF2 by 0.30 eV (59%). A second check judged r²SCAN+rVV10's mean errors by pass marks that we fixed beforehand. Its measurements are mostly of small molecules, and its desorptions mostly of weakly bound ones, near 200 K. The 55 free-energy barriers to desorption from metals were 22% off, mostly too high, which passes, but is no better than guessing one value for all (rev-vdW-DF2 was 30% off, mostly too low, and misses). Without Au and Ag r²SCAN+rVV10's error is 32%, which would miss. The 31 on bare oxides and graphite were 18% off, which passes (rev-vdW-DF2 was 29% off, and misses). The 20 prefactors of desorption were 1.5 decades off, mostly too high, which only just passes, but is no better than guessing one value for all. The 16 free-energy barriers to a first reaction on metals were 26% off, mostly too low, which misses (rev-vdW-DF2 was 26% off, mostly too low, and misses). The 14 free-energy barriers to a layer's decomposition on metals were 51% off, mostly too high, which misses, and is no better than guessing one value for all (rev-vdW-DF2 was 50% off, and misses). The worst was four times too high, in a perfect layer that left its fragments no free site, and 3 more layers gave no value. The 10 chances that a precursor reacts at a collision were 4.2 decades off, too high in 8, which misses, and is no better than guessing one value for all (rev-vdW-DF2 was 4.0 decades off, too high in 8, and misses). About half of those references are our estimates from the dose that saturates a face, whereas the calculation is for its best site. The 12 chances that H₂ or CH₄ reacts at a collision with a metal were 1.6 decades off, too high in 12, which passes (rev-vdW-DF2 was 1.0 decades off, too high in 10, and passes). The 43 full layers' densities were 27% off, which misses. On metals the outcome was right for 42 of 43 molecules that react on heating, and 18 of 27 that leave whole, which misses. Another 5 of its slowest cases hadn't ended. No rate was checked for a precursor of Mo, Ru or Hf, on a native oxide, or for any precursor on a layer.", "Of 30 random early layers that were searched again, twice as hard and from another seed, 28 (nine on conductors) were compared in r²SCAN+rVV10, as the other two had since been given another form. The full layer's count changed in 10 (36%), by one molecule in seven and by two in three, so its density is rough. At the same coverage the mean energy of adding moved by 0.05 eV on average (4% of its mean size), either way. The first molecule's moved by over 0.1 eV in five, and by 0.69 eV (32%) at most.", "This is one patch of 1.2 nm² of one glass, whose sites differ from each other and from other patches'. Its top has tetrahedra that share an edge, which may be unusually reactive.", "Every molecule takes one form, that of the first on the clean face, and counts only if it lies about as close to the face as that. Later reactions, such as further bonds to the face or cross-links, are left out, as are the barriers to adding each molecule. The cell holds a whole number of molecules, so the density comes in steps of 0.86 per nm². A real layer has disorder and gaps that so small a cell can't show.", "Energies are electronic ones, extrapolated to no smearing, with no zero-point, thermal or entropy terms and no spin–orbit coupling. They hold for this slab and coverage, and the slab's size wasn't varied for this case.", "These are calculated steps on ideal slabs, and no forecast of whether or where a film grows, even where the methods agree. A rule that we built on such steps called 22 of 50 published cases of selective deposition rightly (44%), where always saying “no selectivity” gets 25.", "The Si₃N₄ slab isn't in its lowest form. The values here count from the slab as it was prepared, unless they say otherwise."], "coverages": {"about": "An energy of adding is the equation's, for each molecule that was added since the row before, and is negative where that is favourable. Heights are those of each molecule's top atom above the clean face's four highest heavy atoms. The hidden share and the widest opening (a circle's diameter) are of the molecules' van der Waals spheres, seen from straight above. The spacing is the mean distance to the nearest molecule's foot. Charges are Bader's, for each molecule's largest fragment. All but the energies are r²SCAN+rVV10's.", "in_order": [{"molecules": 0, "per_nm2": 0.0, "protons_on_the_face": {"N–H": 15}, "dipole_e_Å": 0.48, "levels_from_the_vacuum_eV": {"highest_filled": -4.53, "lowest_empty": -0.76}}, {"molecules": 1, "per_nm2": 0.9, "energy_of_adding_eV": {"r²SCAN+rVV10": -0.5, "rev-vdW-DF2": -0.49, "optB88-vdW": -0.61, "HSE06-D3(BJ)": -0.56, "ωB97M-V": -0.54}, "bonds_to_the_face": {"N–Si": {"for_each_molecule": 1.0, "mean_Å": 1.83}}, "hydrogen_bonds": {"the face's N–H to its N": {"for_each_molecule": 1.0, "mean_Å": 2.26}}, "heights_Å": [4.6], "spacing_Å": 10.7, "hidden_share": 0.25, "widest_opening_Å": 9.0, "charge_e": -0.87, "protons_on_the_face": {"N–H": 13}, "dipole_e_Å": 0.41, "levels_from_the_vacuum_eV": {"highest_filled": -4.61, "lowest_empty": -1.98}}, {"molecules": 2, "per_nm2": 1.7, "bonds_to_the_face": {"N–Si": {"for_each_molecule": 1.0, "mean_Å": 1.83}}, "hydrogen_bonds": {"the face's N–H to its N": {"for_each_molecule": 1.0, "mean_Å": 2.09}}, "heights_Å": [4.4, 5.2], "spacing_Å": 5.6, "hidden_share": 0.47, "widest_opening_Å": 5.8, "charge_e": -0.85, "protons_on_the_face": {"N–H": 11}, "dipole_e_Å": 0.38, "levels_from_the_vacuum_eV": {"highest_filled": -4.69, "lowest_empty": -2.32}}, {"molecules": 3, "per_nm2": 2.6, "bonds_to_the_face": {"N–Si": {"for_each_molecule": 1.0, "mean_Å": 1.82}}, "hydrogen_bonds": {"the face's N–H to its N": {"for_each_molecule": 0.7, "mean_Å": 1.99}}, "heights_Å": [4.5, 5.1, 5.9], "spacing_Å": 4.1, "hidden_share": 0.63, "widest_opening_Å": 3.7, "charge_e": -0.85, "protons_on_the_face": {"N–H": 9}, "dipole_e_Å": 0.29, "levels_from_the_vacuum_eV": {"highest_filled": -4.84, "lowest_empty": -2.35}}, {"molecules": 4, "per_nm2": 3.4, "is": "the full layer", "bonds_to_the_face": {"N–Si": {"for_each_molecule": 1.0, "mean_Å": 1.82}}, "hydrogen_bonds": {"the face's N–H to its N": {"for_each_molecule": 1.0, "mean_Å": 2.01}}, "heights_Å": [4.3, 5.2, 5.4, 5.8], "spacing_Å": 4.3, "hidden_share": 0.81, "widest_opening_Å": 2.6, "charge_e": -0.84, "protons_on_the_face": {"N–H": 7}, "dipole_e_Å": 0.21, "levels_from_the_vacuum_eV": {"highest_filled": -4.93, "lowest_empty": -2.27}}, {"molecules": 5, "per_nm2": 4.3, "is": "one more than the full layer", "bonds_to_the_face": {"N–Si": {"for_each_molecule": 1.0, "mean_Å": 1.81}}, "hydrogen_bonds": {"the face's N–H to its N": {"for_each_molecule": 0.6, "mean_Å": 1.94}}, "heights_Å": [3.9, 4.8, 5.2, 5.3, 6.2], "spacing_Å": 3.6, "hidden_share": 0.93, "widest_opening_Å": 1.7, "charge_e": -0.83, "protons_on_the_face": {"N–H": 5}, "dipole_e_Å": 0.13, "levels_from_the_vacuum_eV": {"highest_filled": -5.02, "lowest_empty": -2.25}}]}, "full_layer": {"criterion": "By our own criterion the layer is full once further molecules would each gain over 0.6 eV less than the first, on average. That includes 0.1 eV, as its first molecule lies deeper than in the separate calculation on the clean face. The rest is the least limit that we use.", "molecules": 4, "per_nm2": 3.4, "count_by_each_method_among_the_listed_coverages": {"r²SCAN+rVV10": 4, "rev-vdW-DF2": 4, "optB88-vdW": 4, "HSE06-D3(BJ)": 4, "ωB97M-V": 4}}, "values": [{"quantity": "the energy of adding the first molecule", "eV": {"r²SCAN+rVV10": -0.5, "rev-vdW-DF2": -0.49, "optB88-vdW": -0.61, "HSE06-D3(BJ)": -0.56, "ωB97M-V": -0.54}, "agreement": "The slab's 5 methods with dispersion agree on the sign, and span 0.12 eV, or 24% of r²SCAN+rVV10's value."}, {"quantity": "the mean energy of adding a molecule, up to the full layer", "eV": {"r²SCAN+rVV10": -0.29, "rev-vdW-DF2": -0.28, "optB88-vdW": -0.43, "HSE06-D3(BJ)": -0.34, "ωB97M-V": -0.32}, "agreement": "The slab's 5 methods with dispersion agree on the sign, and span 0.15 eV, or 52% of r²SCAN+rVV10's value."}], "structure": {"about": "The full layer as r²SCAN+rVV10 relaxed it, in Å, without the hydrogens on carbon. The vacuum lies along +z.", "cell_in_the_plane": [[10.73, 0.0], [0.59, 10.85]], "molecules": ["C 2.22 7.62 17.44; C 0.82 7.42 17.61; C 0.08 6.66 16.73; C 0.78 6.09 15.65; N 0.33 5.36 14.61; N 1.43 5.13 13.89; N 2.56 5.65 14.36; C 2.18 6.28 15.49; C 2.92 7.05 16.40", "C 6.30 6.85 18.40; C 6.13 8.26 18.35; C 6.33 8.99 17.20; C 6.70 8.25 16.06; N 6.97 8.66 14.81; N 7.24 7.53 14.15; N 7.19 6.41 14.87; C 6.85 6.84 16.10; C 6.66 6.12 17.29", "C 0.02 2.80 19.08; C -0.77 1.62 18.99; C -0.86 0.88 17.84; C -0.14 1.35 16.73; N -0.04 0.87 15.48; N 0.80 1.71 14.88; N 1.27 2.71 15.63; C 0.68 2.52 16.82; C 0.75 3.26 18.01", "C 5.48 2.66 18.52; C 4.42 3.49 18.06; C 4.22 3.76 16.73; C 5.12 3.17 15.83; N 5.18 3.22 14.48; N 6.20 2.42 14.17; N 6.81 1.84 15.21; C 6.16 2.32 16.28; C 6.36 2.07 17.65"], "atoms_of_the_face_that_they_are_bonded_to": "Si 6.46 1.70 12.51; Si 1.44 4.25 12.30; Si 7.96 7.50 12.48; Si 1.28 1.39 13.18"}, "run_times": ["search for a layer's packing with the learned potential PET-MAD and D3(BJ), 6 runs (118 to 183 atoms): 2 to 673 s each on 32 vCPUs (AMD EPYC, Intel Xeon).", "r²SCAN+rVV10 relaxation, with the learned potential PET-MAD choosing the steps, 3 runs (105 to 135 atoms): 20 to 85 s each on 16 vCPUs (AMD EPYC, Intel Xeon).", "r²SCAN+rVV10 single point, with a search for lower electronic states, 8 runs (105 to 155 atoms): 48 to 216 s each on 16 vCPUs (AMD EPYC, Intel Xeon).", "anneals by molecular dynamics, and relaxations with a learned potential, and not DFT, 5 runs (115 to 155 atoms): 124 to 166 s each on one shared H100.", "r²SCAN+rVV10 start of a relaxation, with the learned potential PET-MAD choosing the steps, 25 runs (115 to 155 atoms): 38 to 122 s each on 16 vCPUs (AMD EPYC, Intel Xeon).", "r²SCAN+rVV10 relaxation of a molecule in the DFT code, with the learned potential PET-MAD choosing the steps, 2 runs (4 to 14 atoms): 40 to 47 s each on 8 vCPUs (AMD EPYC, Intel Xeon).", "r²SCAN+rVV10 single point of a molecule in the DFT code, with a search for lower electronic states, 2 runs (4 to 14 atoms): 20 to 88 s each on 8 vCPUs (AMD EPYC, Intel Xeon).", "search for a layer's weakest molecule with the learned potential PET-MAD and D3(BJ) (157 atoms): 82 s on 16 vCPUs (AMD EPYC).", "rev-vdW-DF2 single point, with a search for lower electronic states, 7 runs (105 to 155 atoms): 40 to 82 s each on 16 vCPUs (AMD EPYC, Intel Xeon).", "optB88-vdW single point, with a search for lower electronic states, 7 runs (105 to 155 atoms): 35 to 59 s each on 16 vCPUs (AMD EPYC).", "HSE06-D3(BJ) single point, with a search for lower electronic states, 7 runs (105 to 155 atoms): 11 to 26 s each on one H200.", "ωB97M-V single point, with a search for lower electronic states, 7 runs (105 to 155 atoms): 20 to 44 s each on one H200.", "rev-vdW-DF2 single point of a molecule in the DFT code, with a search for lower electronic states, 2 runs (4 to 14 atoms): 18 to 21 s each on 8 vCPUs (AMD EPYC).", "optB88-vdW single point of a molecule in the DFT code, with a search for lower electronic states, 2 runs (4 to 14 atoms): 20 to 37 s each on 8 vCPUs (AMD EPYC, Intel Xeon).", "HSE06-D3(BJ) single point of a molecule in the DFT code, with a search for lower electronic states, 2 runs (4 to 14 atoms): 19 to 37 s each on 8 vCPUs (AMD EPYC).", "ωB97M-V single point of a molecule in the DFT code, with a search for lower electronic states, 2 runs (4 to 14 atoms): 73 to 160 s each on 8 vCPUs (AMD EPYC, Intel Xeon)."]}